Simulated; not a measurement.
{"formula": "LuPd2Si", "space_group": "Pnma", "property": "Bader charges", "method": {"name": "r²SCAN, with Bader's analysis of the density", "program": "our DFT code", "known_error": "In our tests on over 100 crystals, our DFT code's and VASP's mean charges of an element differed by 0.01 e in the median, and by about 0.3 e at most, in perchlorates, where our DFT code's match a calculation with all the electrons."}, "notes": ["A Bader charge is not an oxidation state: in a salt it's usually smaller, and in an alloy it also counts how the atoms share the space.", "Our own script averages the atoms' charges, and gives any maximum of the density on a bond between two like atoms of a non-metal or metalloid to those atoms.", "Electrons between the atoms, as in an electride, count as an atom's unless the density has a maximum there."], "structure": {"cell": {"a": 7.158, "b": 6.956, "c": 5.424}, "sites": [["Lu", "4c", 0.0261, 0.25, 0.1393], ["Pd", "8d", 0.1795, 0.0518, 0.5939], ["Si", "4c", 0.3784, 0.25, 0.862]], "relaxed_in": "r²SCAN", "starting_structure": "a calculated one from the Materials Project"}, "values": {"mean_charges_e": {"Lu": 1.73, "Pd": -0.9, "Si": 0.08}, "mean_basin_volumes_Å3": {"Lu": 14.2, "Pd": 19.6, "Si": 14.1}}, "ground_state": {"method": "r²SCAN", "program": "our DFT code", "energy_above_hull_meV_per_atom": 0, "magnetic_order": "none"}, "run_times": {"this_property": ["Our DFT code, r²SCAN single point with Bader charges (16 atoms, 350 k-points): 24 s on 16 vCPUs (AMD EPYC)."]}}